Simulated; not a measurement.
{"formula": "Zr4Nb2C3Sb3", "space_group": "C2/c", "property": "Mössbauer parameters", "of": {"nucleus": "121Sb"}, "method": {"name": "r²SCAN", "program": "dft", "known_error": "In our tests its isomer shifts missed 16 measured ones by 0.5 mm/s on average, and its quadrupole couplings missed 83 measured ones of various elements, three of them Sb's, by 10% in the median."}, "notes": ["The parameters are for atoms at rest. Velocities are for the γ ray of 37.13 keV. The coupling is eQVzz, for the ground level's tabulated quadrupole moment Q of −543 mb (Stone, IAEA, INDC(NDS)-0833, 2021). A site's number counts its element's sites in the structure's order.", "The isomer shift is against InSb, from the density at the nucleus by a straight line that is fitted to the measured shifts of 16 sites. In our tests that line put InSb itself at +0.47 mm/s, and not at zero. How well it ranks similar crystals hasn't been tested.", "Spin–orbit coupling is left out, which can move the gradients at and beside Sb. In our tests it moved some heavy elements' by next to nothing, and Bi's in Bi₂Se₃ by over half."], "values": {"sites": {"Sb1": {"isomer_shift_mm_per_s": 0.57, "quadrupole_coupling_mm_per_s": 7.12, "Vzz_1e21_V_per_m2": -16.2, "asymmetry": 0.7, "Vzz_axis": "at 43° to its shortest bond (to Zr)"}, "Sb2": {"isomer_shift_mm_per_s": 0.53, "quadrupole_coupling_mm_per_s": 7.5, "Vzz_1e21_V_per_m2": -17.1, "asymmetry": 0.73, "Vzz_axis": "at 43° to its shortest bond (to Zr)"}}, "mean_isomer_shift_mm_per_s": 0.54}, "structure": {"cell": {"a": 10.316, "b": 5.985, "c": 13.879, "beta": 104.33}, "sites": [["Zr", "8f", 0.1136, 0.0807, 0.0903], ["Zr", "8f", 0.2185, 0.0845, 0.4098], ["Nb", "8f", 0.0581, 0.4152, 0.9202], ["C", "4c", 0.25, 0.25, 0], ["C", "8f", 0.0824, 0.2527, 0.5], ["Sb", "4e", 0, 0.9003, 0.25], ["Sb", "8f", 0.1587, 0.424, 0.2496]], "relaxed_in": "r²SCAN", "starting_structure": "a calculated one from the Open Quantum Materials Database"}, "ground_state": {"method": "r²SCAN", "program": "dft", "energy_above_hull_meV_per_atom": 51, "magnetic_order": "none"}, "notes_on_the_results": {"notes": ["By Löwdin's projections, Sb1's valence shell holds 1.56 s and 3.59 p electrons, of which the p orbital along the axis of Vzz holds 1.31 electrons, and the two across it 1.14 each on average; Sb2's valence shell holds 1.56 s and 3.59 p electrons, of which the p orbital along the axis of Vzz holds 1.31 electrons, and the two across it 1.14 each on average. These counts move charge from anions to cations, so they compare only between sites with like neighbours, and to about 0.03 electron. In our tests an imbalance of under 0.2 electron followed the gradient poorly. In a few test crystals an s electron was worth about −19 mm/s of shift, and a p electron +1."]}, "run_times": {"this_property": ["r²SCAN single point with electric field gradients, 2 runs (24 atoms): 21 s (243 k-points) and 68 s (484 k-points) on 16 vCPUs.", "r²SCAN single point (24 atoms, 243 k-points): 47 s on 16 vCPUs (Intel Xeon).", "Together these used 36 vCPU-minutes."]}}